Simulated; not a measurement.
{"formula": "Mo2S3", "space_group": "P2_1/m", "property": "relaxed structure and ground state", "method": {"name": "PBE", "program": "dft", "in_general": "The crystal is relaxed with density functional theory in a plane-wave PAW code, using PBE, a GGA functional, with spin. DFT starts from a learned potential's guess (PET-MAD or PET-OMat) where that lies near the starting structure, and from the starting structure too where the guess goes far. A few collinear magnetic orders are tried wherever a moment survives, and the relaxation keeps the starting symmetry unless such an order lowers it. All this is at 0 K, for perfectly ordered crystals, without zero-point energy, spin–orbit coupling, a Hubbard U or long-range dispersion forces."}, "values": {"volume_Å3_per_atom": 16.71, "density_g_per_cm3": 5.73, "formation_energy_eV_per_atom": -0.711, "band_gap_eV": 0.0, "magnetic_order": "none"}, "structure": {"cell": {"a": 6.166, "b": 3.202, "c": 8.678, "beta": 102.82}, "sites": [["Mo", "2e", 0.1085, 0.25, 0.1276], ["Mo", "2e", 0.3134, 0.25, 0.5097], ["S", "2e", 0.506, 0.25, 0.3032], ["S", "2e", 0.728, 0.25, 0.0143], ["S", "2e", 0.9722, 0.25, 0.6569]], "relaxed_in": "PBE", "starting_structure": "a measured one from the Crystallography Open Database", "before_relaxation": {"space_group": "P2_1/m", "cell": {"a": 6.092, "b": 3.208, "c": 8.634, "beta": 102.43}, "sites": [["Mo", "2e", 0.108, 0.25, 0.132], ["Mo", "2e", 0.31, 0.25, 0.509], ["S", "2e", 0.505, 0.25, 0.303], ["S", "2e", 0.729, 0.25, 0.016], ["S", "2e", 0.963, 0.25, 0.661]]}}, "measured": ["Measured at an unlisted temperature: a = 6.092 Å, b = 3.208 Å, c = 8.634 Å and β = 102.43° (Journal of Solid State Chemistry 2, 188, 1970; COD 1527605). The relaxed volume is 1.4% larger. In the measured cell, the relaxed fractional coordinates put every atom within 0.08 Å of its measured place."], "notes_on_the_results": {"notes": ["Relaxed Mo₂S₃: space group P2_1/m, 10 atoms in the primitive cell, 16.71 Å³ per atom, 5.73 g/cm³", "Neighbours: Mo1 has 6 S at 2.33 to 2.59 Å and 5 Mo (2 at 2.82, 2 at 3.20 and 1 at 3.28 Å) [MoS₆ octahedron, uneven bonds, angles 76 to 107°]. Mo2 has 6 S at 2.36 to 2.69 Å and 5 Mo (2 at 2.84, 2 at 3.20 and 1 at 3.28 Å) [MoS₆ octahedron, uneven bonds, angles 76 to 106°]. S1 has 4 Mo (1 at 2.36, 2 at 2.37 and 1 at 2.58 Å). S2 has 3 Mo (1 at 2.33 and 2 at 2.38 Å). S3 has 5 Mo (2 at 2.57, 2 at 2.59 and 1 at 2.69 Å).", "Formation energy: −0.711 eV per atom, from bcc Mo (space group Im-3m) and orthorhombic S₈ (space group Fddd).", "Magnetism: no moments. No lower state came from starting with parallel or opposed spins.", "Band gap (PBE): none, so it is a metal. The density of states at the Fermi level, averaged over about 0.1 eV, is 0.47 per eV per atom."]}, "run_times": {"this_calculation": ["PBE single point, 11 runs (10 atoms): from 5 s (192 k-points, light settings) to 11 s (192 k-points, spin-polarised, light settings) on 4 vCPUs (AMD EPYC), summing to 88 s.", "PBE single point, 2 runs (20 atoms, spin-polarised, light settings): 5 s (96 k-points) and 7 s (108 k-points) on 16 vCPUs (AMD EPYC).", "PBE relaxation (10 atoms, 240 k-points, 7 steps): 8 s on 16 vCPUs (AMD EPYC).", "PBE single point with band energies (10 atoms, 280 k-points, bands at 362 k-points): 7 s on 16 vCPUs (AMD EPYC).", "Together these used 13 vCPU-minutes."]}}